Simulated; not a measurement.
{"material": "amorphous Si₇₂Y₂₈ oxynitride with 60% N", "nominal_atomic_percent": {"N": 35.32, "O": 23.54, "Si": 29.62, "Y": 11.52}, "how_its_cells_were_made": "The learned potential PET-MAD-S 1.6 cooled 6 melts of about 101 atoms (starting temperature 3700 to 4100 K) at 81 to 91 K/ps, with its pressure corrected to DFT's, to 45% of their starting temperature, and then to 300 K in a few ps. VASP, in r²SCAN+rVV10 without spin, then relaxed each glass's atoms and volume at 0 K. Springs kept the hot anions from pairing. So fast a quench leaves more disorder than a real glass has, and the composition may really crystallise or unmix.", "cell": "Number 1 of 6. One cell's values scatter about the glass's.", "atoms_in_the_cell": {"N": 36, "O": 24, "Si": 30, "Y": 12}, "structure": {"method": "A learned potential's quench, last relaxed in r²SCAN+rVV10 by our DFT code.", "cubic_cell_side_angstrom": 10.915, "positions_angstrom": {"N": [[5.14, 7.78, 3.63], [5.58, 6.02, 5.84], [8.89, 10.47, 6.39], [5.77, 10.87, 3.11], [1.65, 8.97, 0.06], [3.78, 9.3, 1.79], [4.72, 3.44, 5.28], [2.8, 7.12, 5.33], [4.51, 8.42, 6.57], [7.32, 2.52, 10.52], [3.17, 0.99, 6.72], [3.77, 2.44, 2.87], [9.13, 9.02, 8.73], [0.87, 4.42, 8.47], [3.81, 10.63, 8.81], [8.33, 0.82, 8.98], [9.34, 3.71, 9.13], [4.97, 8.34, 10.16], [8.1, 1.21, 4.35], [8.53, 5.89, 5.89], [1.79, 9.29, 6.98], [6.68, 8.8, 1.62], [6.01, 0.14, 10.48], [9.85, 8.43, 0.88], [9.64, 5.87, 3.66], [0.45, 5.68, 5.88], [10.0, 8.2, 5.07], [7.22, 8.23, 6.05], [3.05, 4.92, 6.82], [6.67, 9.48, 8.32], [7.25, 6.5, 8.2], [5.77, 1.7, 8.06], [10.34, 6.54, 9.65], [5.4, 6.42, 1.05], [7.69, 7.63, 10.47], [0.97, 9.67, 2.45]], "O": [[8.35, 0.24, 1.95], [10.64, 0.32, 4.48], [8.13, 9.51, 3.93], [5.45, 4.39, 7.98], [10.1, 1.52, 10.85], [3.17, 5.15, 9.69], [9.92, 2.13, 6.3], [1.04, 2.65, 2.39], [0.24, 4.15, 0.09], [1.13, 0.26, 8.66], [4.51, 5.12, 3.12], [6.76, 2.83, 2.64], [3.28, 2.51, 9.04], [5.98, 10.63, 5.92], [2.27, 0.74, 1.13], [9.02, 5.88, 1.09], [9.45, 2.94, 2.68], [2.28, 7.05, 8.21], [2.59, 3.12, 0.41], [8.0, 3.76, 4.71], [7.07, 5.95, 3.29], [2.35, 4.53, 4.21], [1.11, 6.84, 1.68], [5.07, 3.63, 10.84]], "Si": [[4.17, 1.33, 8.1], [2.08, 5.52, 5.49], [8.18, 5.29, 4.3], [7.08, 6.58, 6.55], [5.97, 9.28, 6.71], [2.87, 7.99, 6.87], [8.08, 2.68, 3.49], [5.52, 6.3, 2.73], [10.08, 6.51, 5.19], [3.65, 3.64, 10.18], [2.41, 10.72, 7.71], [6.15, 7.77, 0.35], [8.37, 10.36, 8.01], [6.67, 1.34, 9.39], [9.41, 0.89, 5.44], [9.3, 7.02, 10.9], [2.34, 9.99, 1.36], [8.58, 9.06, 5.46], [2.28, 5.33, 8.26], [8.89, 2.24, 9.94], [5.16, 9.89, 9.55], [7.7, 7.98, 8.79], [4.77, 4.59, 6.53], [5.28, 9.28, 2.57], [0.58, 8.36, 1.33], [7.45, 10.9, 3.33], [4.59, 7.31, 5.19], [10.6, 4.85, 9.66], [2.48, 2.25, 1.84], [3.87, 3.84, 3.88]], "Y": [[9.93, 4.1, 6.92], [3.3, 7.29, 0.34], [6.74, 4.65, 9.63], [10.51, 1.0, 2.24], [5.66, 1.8, 1.26], [4.81, 1.24, 5.05], [1.01, 2.23, 9.68], [0.48, 8.66, 8.98], [8.14, 10.04, 0.11], [10.88, 4.73, 2.12], [8.57, 7.67, 2.65], [0.92, 9.43, 4.72]]}}, "density": {"method": "The volume that VASP's r²SCAN+rVV10 gave after the learned potential's quench.", "known_error": "It was 4% from the measured density (root mean square) in 45 oxide glasses and dense films.", "g_per_cm3": 3.57}, "thermal_conductivity": {"method": "Calculated by the harmonic theory of Allen and Feldman, in r²SCAN+rVV10 without spin, by our plane-wave PAW DFT code. That relaxed the cell's atoms again at its volume, to 0.003 eV/Å, and found its force constants by perturbation theory, at 500 eV and Γ. They were interpolated to 4×4×4 wavevectors, with the long-ranged forces of the Born charges. A mode's diffusivity sums its couplings to the others by the heat flux, and we gave that sum's delta function a Gaussian's standard deviation of 1.5 meV, which is four spacings of the lower half of the modes. The modes have Bose–Einstein statistics, and the structure is frozen at every temperature. Anharmonicity, the long free paths of sound waves, any electrons' heat and a film's interfaces are left out.", "known_error": "It usually reads low, and it failed its check on films. For about 55 bulk oxide glasses at room temperature, it gave a median 0.8 of the measured value, and 0.65 to 1.1 for eight in ten. About a quarter of those were measured as diffusivities, which we multiplied by our own heat capacities. For 19 oxide and nitride films the median was 0.8 too, but that range was 0.5 to 1.6, and it predicted the changes between one laboratory's films no better than assuming none. In–Zn and In–Ga–Zn oxides read 0.45 to 0.75, and no oxide of Hf or Zr could be checked. Other temperatures are nearly unchecked, and the cold values can be much lower still, as Si₃N₄'s was at 100 K.", "at_300_k_w_per_m_k": 0.813, "along_x_y_and_z_at_300_k_w_per_m_k": [0.777, 0.889, 0.774], "by_temperature_w_per_m_k": {"100 K": 0.364, "150 K": 0.529, "200 K": 0.652, "250 K": 0.743, "300 K": 0.813, "400 K": 0.909, "500 K": 0.968, "600 K": 1.01}}, "dielectric_response": {"method": "Perturbation theory in r²SCAN+rVV10 by our DFT code, on a shifted 2×2×2 mesh, with the ions' part from the harmonic modes at Γ. One soft mode can dominate that part in a cell.", "known_error": "These weren't themselves checked against measurements. In 356 oxide cells both constants were a median 2% above those of a method in VASP, whose static constant erred by about 25% against measured oxides. That one was 1.6 to 1.8 times too high for five of nine films with much La or Zr, and only 0.4 to 0.6 of the four highest measured constants, those of Nb₂O₅, SrTa₂O₆, LaLuO₃ and a bismuth borate.", "electronic_dielectric_constant": 3.79, "static_dielectric_constant": 11.6, "mean_born_charges_e": {"N": -2.44, "O": -2.11, "Si": 3.13, "Y": 3.75}}, "run_times": ["r²SCAN+rVV10 relaxation, perturbation theory with a field and Allen–Feldman sums in our DFT code (102 atoms): 458 s on 16 vCPUs (AMD EPYC)."]}